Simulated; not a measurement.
{"formula": "Th3In5", "space_group": "Cmcm", "property": "optical response and colour of a metal", "method": {"name": "r²SCAN", "program": "dft", "known_error": "In our tests on 21 metals, its reflectance near 633 nm missed the measured one by 4 percentage points in the median, but by 19 to 28 in copper, TiN and AuAl₂, and in an earlier test by 38 in VN."}, "notes": ["The spectrum is that of independent particles, without local fields or spin–orbit coupling. The free electrons' damping isn't calculated, but taken as 0.1 eV. The transitions between bands are smeared by 0.1 eV, and their lifetimes, which would smooth peaks and dips, are left out.", "A reflectance is a flat surface's at normal incidence, and the colour is that of its mirror reflection in daylight. They and ε are means over polarisations. The film is free-standing and has that mean ε, and the sunlight is AM1.5G. The sphere is far smaller than the wavelength, and a value for a range is a mean over photon energy.", "The lowest plasmon is taken as the first energy at which ε₁ rises through zero with an ε₂ under 2, or under 5 if that zero is sharp. The strongest peak of energy loss can lie far higher. Over 8 eV ε₁ often grazes zero, so the plasmon can be many eV wide, and another zero could have counted. Its energy hasn't been tested against measurement."], "values": {"unscreened_plasma_energy_of_free_electrons_eV": 2.49, "least_unscreened_plasma_energy_over_polarisations_eV": 2.28, "polarisation_of_plasmon_and_onset": "along c", "lowest_plasmon_eV": 12.66, "interband_onset_eV": null, "reflectance_percent": {"450 nm": 58, "550 nm": 59, "633 nm": 58, "650 nm": 58}, "permittivity_at_633_nm": {"ε1": -0.22, "ε2": 25}, "interband_ε2": {"0.5 eV": 60, "0.75 eV": 47, "1 eV": 42, "1.25 eV": 37, "1.5 eV": 30, "2 eV": 25, "3 eV": 12, "5 eV": 11}, "plasmonic_quality_−ε1/ε2_at_633_nm": 0.01, "colour_CIELAB": {"L*": 81, "a*": -2, "b*": 1, "C*": 2}, "sunlight_absorbed_by_an_opaque_piece_percent": 40, "daylight_through_a_10_nm_film_percent": 19, "width_of_hyperbolic_range_eV": 0.0, "absorption_of_a_small_sphere_in_water_um2_per_um3": {"400 to 700 nm": 15, "700 to 1350 nm": 4.3}, "mean_interband_ε2_from_800_to_2500_nm": 42}, "structure": {"cell": {"a": 10.309, "b": 8.279, "c": 10.412}, "sites": [["Th", "4c", 0, 0.1338, 0.25], ["Th", "8e", 0.2943, 0, 0], ["In", "4c", 0, 0.52, 0.25], ["In", "8f", 0, 0.1915, 0.5513], ["In", "8g", 0.2085, 0.7848, 0.25]], "relaxed_in": "r²SCAN", "starting_structure": "a calculated one from the Materials Project"}, "ground_state": {"method": "r²SCAN", "program": "dft", "energy_above_hull_meV_per_atom": 0, "magnetic_order": "none"}, "notes_on_the_results": {"notes": ["The free electrons' plasma energy is 2.49 eV (2.3 along a, 2.3 along b and 2.9 along c). The plasmon is given for light polarised along c, where the crystal conducts best. That polarisation's ε₁ first rises through zero at 0.42 eV, but with an ε₂ of 73 that is too damped to count as a plasmon. The lowest zero that is sharp, or has little loss, is the plasmon at 12.66 eV.", "Up to 8 eV, the mean ε₂ of the transitions between bands has a local peak of 12 at 5.3 eV. For light polarised along c, the ε₂ of the transitions between bands is already over 1 at 0.3 eV, the lowest energy that is looked at, so no onset is given. A clear window, in which it stays under 1 just above the plasmon, is looked for only where the plasmon lies under 5 eV.", "At 633 nm, by axis, ε is 0.70 + 27i along a, −4.2 + 24i along b and 2.8 + 24i along c. Depending on the polarisation, it reflects 58% along a, 60% along b and 55% along c, a contrast of 5 points.", "The absorption of a small sphere of it in water has no strong, clear peak between 0.5 and 5 eV, but rises to 44 μm² per μm³ by 5 eV. The sphere's plasmon needs ε₁ near −3.5 and a small ε₂.", "From 3.51 eV to 4.47 eV, ε₁ is negative for one polarisation and positive for another, and that is the widest of several such stretches. But to count as hyperbolic it has to be larger in size than ε₂ in both, and no such range is 0.05 eV wide. Within that stretch it comes nearest at 3.80 eV, where ε is −0.42 + 7.9i along a, 1.2 + 9.7i along b and −1.3 + 9.4i along c."]}, "run_times": {"this_property": ["r²SCAN single point with independent-particle optics (16 atoms, 144 k-points, 193 empty bands): 72 min on 16 vCPUs (AMD EPYC)."]}}